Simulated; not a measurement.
{"formula": "Co2PuI8", "space_group": "P-1", "property": "magnetic ground state among collinear orders", "method": {"name": "r²SCAN+U+rVV10 (U = 2.3 eV on Co)", "program": "dft", "known_error": "On oxides and halides with a U in our tests, it told rightly whether a magnet has a net moment or is an antiferromagnet in 158 of 184, missed measured ordered moments by 0.3 μB on average, and gave an order to 10 of 11 that really have none. Its competing phases and elements may have used any of our builds. Put on one zero, their energies agreed within 0.13 meV per atom in nine of ten, but about one magnetic run in fifty ended in another state."}, "notes": ["The moments are spins alone, and a site's is that within a sphere whose radius is about 0.4 of its atom's shortest bond.", "The values with spin–orbit coupling rest on a further run, with no atom moved and the spins started along c. All the others leave it out. A small change in an actinide's spin doesn't show that the coupling matters little.", "The polarisation is averaged over about 0.1 eV.", "A partly filled 5f shell has several states in r²SCAN, and a calculation can end in one that is up to 0.1 eV per atom above the lowest, with another gap and another ranking of the magnetic orders. An order of the 5f electrons can distort a crystal far more here than it really does: in our tests it strained a cubic one by 3.5%.", "The moments on plutonium are the spins alone, without the orbital moment, which opposes the spin and is usually as large or larger. The real moments on plutonium, and their order, may be quite different, or they may vanish. With five 5f electrons plutonium's real moment is about 1 μB at most, and with six it is zero, so a larger spin here doesn't mean a larger real moment."], "caution": "Some of these results are doubtful; see the notes after them.", "structure": {"cell": {"a": 6.911, "b": 7.3, "c": 8.518, "alpha": 89.6, "beta": 88.89, "gamma": 88.81}, "sites": [["Co", "2i", 0.3755, 0.1682, 0.2552], ["Pu", "1a", 0, 0, 0], ["I", "2i", 0.245, 0.8268, 0.7374], ["I", "2i", 0.2462, 0.8309, 0.2539], ["I", "2i", 0.2574, 0.3307, 0.9946], ["I", "2i", 0.2582, 0.3395, 0.4959]], "relaxed_in": "r²SCAN+U+rVV10 (U = 2.3 eV on Co)", "starting_structure": "a calculated one from the Alexandria database"}, "values": {"magnetic_order": "ferromagnetic", "kind_of_order_is_decided_in_this_method": false, "net_moment_μB_per_formula_unit": 10.0, "magnetisation_T": 0.27, "site_moments_μB": {"Co": 2.53, "Pu": 4.6}, "spin_polarisation_at_fermi_level_percent": 100, "whole_band_gap_of_the_insulating_spin_eV": 1.76, "with_spin_orbit": {"sizes_of_spin_moments_μB": {"Co": 2.53, "Pu": 4.38}, "net_spin_moment_μB_per_formula_unit": 9.93}, "without_it_on_the_same_k_points": {"sizes_of_spin_moments_μB": {"Co": 2.53, "Pu": 4.6}, "net_spin_moment_μB_per_formula_unit": 10.0}}, "ground_state": {"method": "r²SCAN+U+rVV10", "program": "dft", "energy_above_hull_meV_per_atom": 72}, "notes_on_the_results": {"notes": ["By their coarse meshes of k-points, the list's energies can be several meV off.", "The runs in the list of orders had another structure, spin state or filling of the orbitals than the ground state, so their energies don't measure the coupling of its spins.", "The crystal's relaxation moved far from the starting structure.", "The crystal's relaxation began in space group C2/m with 11 atoms in the primitive cell, and didn't keep that symmetry.", "The magnetic order is undecided, since no other order was obtained on this structure. The values are for the one that reached it.", "This is the lowest state found from 27 collinear starts. The list's distances and energies, per Co or Pu atom, are from rougher runs with fewer k-points, on one structure from earlier in the search, far from the final one. One opposed order ends in a cell of another shape, which differs from this one by a strain of up to 16%, and lies 13.0 meV per Co or Pu atom above this state. That isn't a coupling of the spins. The list leaves out further states, from +3.3 up.", "Parallel spins gain 61 meV per Co or Pu atom by a distortion that changes the crystal's symmetry, to which an opposed start led. Much of that gain may come from another filling of the f orbitals, and not from the atoms' moves. No other order was obtained there, so none is compared with it.", "The electrons with a U may settle in several states, and this is the lowest that a search found in this cell. The orbitals with a U have less symmetry than the starting structure, and the atoms were free to follow.", "It is a half-metal, with its gap in the minority spin. r²SCAN puts the filled 5f levels of plutonium too high and the empty ones too low, which can close a gap, and then makes its magnetic order and spin polarisation unreliable.", "The crystal comes out as a metal with its U, which suits insulators: a U favours moments, and an order of charges or orbitals that would open a gap can be missed."]}}